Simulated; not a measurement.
{"formula": "Ce2SnS5", "space_group": "Pbam", "property": "Mössbauer parameters", "of": {"nucleus": "119Sn"}, "method": {"name": "r²SCAN", "program": "dft", "known_error": "In our tests its isomer shifts missed 27 measured ones by 0.12 mm/s on average, and its splittings were typically a quarter off, and too large for tin(II)."}, "notes": ["The parameters are for atoms at rest. Velocities are for the γ ray of 23.87 keV. The splitting has the sign of eQVzz, for the excited level's tabulated quadrupole moment Q of −132 mb (Stone, IAEA, INDC(NDS)-0833, 2021).", "The hyperfine field rests on the calculated magnetic order, leaves out its orbital and dipolar parts, and isn't given as a value. At Sb in Pd₂MnSb it was 15% too large (Phys. Rev. C 13, OSTI 7362589).", "The isomer shift is against CaSnO₃ or SnO₂, from the density at the nucleus by a straight line that is fitted to the measured shifts of 27 sites. How well it ranks similar crystals hasn't been tested.", "Spin–orbit coupling is left out, which can move the gradients at and beside Ce and Sn. In our tests it moved some heavy elements' by next to nothing, and Bi's in Bi₂Se₃ by over half.", "The gradients are those of the magnetic state, whose order, uneven filling of the orbitals or slight distortion can give a site a gradient or an asymmetry that the structure's symmetry forbids.", "A range runs over a site's atoms, which the magnetic state makes differ.", "The remaining notes are on the crystal's structure and ground state.", "r²SCAN leaves the 4f electron of trivalent Ce at the Fermi level, which can make an insulator a metal. A partly filled 4f shell has several states in r²SCAN, and a calculation can end in one that is up to 0.1 eV per atom above the lowest.", "r²SCAN can give a metal moments that are too large, or that the real one lacks, and can choose the wrong order."], "caution": "The crystal's structure or ground state is in some doubt; see the notes after the results.", "values": {"sites": {"Sn": {"isomer_shift_mm_per_s": {"from": 1.3, "to": 1.34}, "quadrupole_splitting_mm_per_s": -0.28, "Vzz_1e21_V_per_m2": {"from": 3.28, "to": 3.41}, "asymmetry": {"from": 0.01, "to": 0.17}, "contact_hyperfine_field_T": null}}}, "structure": {"cell": {"a": 7.896, "b": 11.331, "c": 3.975}, "sites": [["Ce", "4g", 0.0644, 0.33, 0], ["Sn", "2b", 0, 0, 0.5], ["S", "2d", 0, 0.5, 0.5], ["S", "4g", 0.1844, 0.0751, 0], ["S", "4h", 0.151, 0.7995, 0.5]], "relaxed_in": "r²SCAN", "starting_structure": "a calculated one from the Materials Project"}, "ground_state": {"method": "r²SCAN", "program": "dft", "energy_above_hull_meV_per_atom": 0, "magnetic_order": "ferromagnetic", "kind_of_order_is_decided_in_this_method": false}, "notes_on_the_results": {"notes": ["At Sn the calculation gives a contact hyperfine field of +6.5 to +18.3 T, counted as positive along the crystal's net spin moment.", "By Löwdin's projections, Sn's valence shell holds 1.21 s and 1.95 p electrons, of which the p orbital along the axis of Vzz holds 0.64 electrons, and the two across it 0.66 each on average. These counts move charge from anions to cations, so they compare only between sites with like neighbours, and to about 0.03 electron. In our tests an imbalance of under 0.2 electron followed the gradient poorly. In a few test crystals an s electron was worth about +3.6 mm/s of shift, and a p electron −0.4.", "The remaining notes are on the crystal's structure and ground state.", "The magnetic order is undecided, since no other order was obtained on this structure."]}, "run_times": {"this_property": ["r²SCAN single point with electric field gradients, 2 runs (64 atoms, spin-polarised): 31 min (80 k-points) and 70 min (54 k-points) on 32 vCPUs.", "r²SCAN single point (64 atoms, 80 k-points, spin-polarised): 26 min on 32 vCPUs (AMD EPYC).", "Together these used 67 vCPU-hours."]}}